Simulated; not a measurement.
{"formula": "YRh3B", "space_group": "Pm-3m", "property": "phonon-limited electrical resistivity", "method": {"name": "An attempt at harmonic phonons and their coupling to each spin's electrons by linear response in PBEsol, without spin–orbit coupling", "program": "dft", "known_error": "It leaves out magnons and disorder of the spins, and in our tests it gave 0.24 to 0.79 times the measured resistivities of seven magnets that are ordered at 300 K, and Fe's current a polarisation of 21%, against 77% measured in a film (arXiv:2412.20531)."}, "notes": ["It's in PBEsol since we don't run r²SCAN's linear response on magnets."], "caution": "The crystal's structure or ground state is in some doubt; see the notes after the results.", "structure": {"cell": {"a": 4.175}, "sites": [["Y", "1a", 0, 0, 0], ["Rh", "3c", 0, 0.5, 0.5], ["B", "1b", 0.5, 0.5, 0.5]], "relaxed_in": "r²SCAN", "starting_structure": "a measured one from the Crystallography Open Database"}, "values": {"resistivity_300K_microohm_cm": null}, "ground_state": {"method": "r²SCAN", "program": "dft", "energy_above_hull_meV_per_atom": 0, "magnetic_order": "ferromagnetic", "kind_of_order_is_decided_in_this_method": false}, "notes_on_the_results": {"notes": ["No value is given. PBEsol loses its moments, so the response would be of another state than the ground state's. Either state may be the real one.", "The remaining notes are on the crystal's structure and ground state.", "The magnetic order is undecided, since the lowest states are too close to rank with confidence. DFT often gives a metal weak moments that the real one lacks, so this one's may not be real."]}, "run_times": {"this_property": ["PBEsol single point (5 atoms, 128 k-points, spin-polarised): 3 s on 4 vCPUs (AMD EPYC 9R45).", "PBEsol relaxation (5 atoms, 500 k-points, 5 steps): 8 s on 4 vCPUs (AMD EPYC).", "PBEsol single point, 2 runs (5 atoms, 1,372 k-points): 7 s and 8 s (spin-polarised) on 4 vCPUs (AMD EPYC).", "Together these used 1.7 vCPU-minutes."]}}